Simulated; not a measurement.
{"formula": "K3MnCr2Se6", "space_group": "C2/m", "property": "orbital make-up of the electronic states", "method": {"name": "r²SCAN, with Löwdin's projections of the states", "program": "our DFT code", "known_error": "In our tests on 61 crystals, our DFT code and VASP agreed within 0.05 eV on a centre and 1 point on a share nine times in ten, but another choice of orbitals often changes a share by 10 to 60% of itself, and typically moves a centre by 0.1 eV, or by 0.3 for an early metal's d and 0.7 for a metal's p."}, "notes": ["Our DFT code projects the states on free atoms' orbitals, made orthogonal by Löwdin's method, and our own script averages over energy, so counts and shares are approximate.", "A shell's centre is the mean energy of the middle 80% of its filled states, over all its element's atoms, and its marks are the means around their 10% and 90% points. Its count includes its share of the bonds, so a formally empty shell has one too.", "Energies are from the Fermi level, and states are counted down to −12 eV, or −17 for K 3p, Cr 3d and Se 4p. A shell may have gaps between its marks, so its centre is a mean and needn't be a level. Weight in a distant band can pull a mark far out, and the centre too.", "Densities of states are of both spins, and are converged to about 5%, except beside narrow peaks and in dips. Those at the Fermi level are averaged over about 0.1 eV, so beside a steep edge they take in its tail.", "The empty d shell of K isn't projected on, though those of Ca, Sr and Ba are. So the other atoms' figures take in part of that weight, and can read up to about a fifth higher than they would beside one of those three.", "The rest of the states lies in shells that aren't named, such as most elements' outer s, or in no orbital, as between the atoms. Most metals' empty p shells aren't projected on, so their neighbours' counts and shares take in part of that weight.", "These states are calculated without spin–orbit coupling, which would split Se 4p.", "The remaining notes are on the crystal's structure and ground state.", "Without a U, r²SCAN can turn an insulating sulfide or selenide with moments into a metal, as r²SCAN did GaV₄S₈ in our tests, though most such metals had no gap in HSE06 either.", "r²SCAN can give a metal moments that are too large, or that the real one lacks, and can choose the wrong order."], "caution": "The crystal's structure or ground state is in some doubt; see the notes after the results.", "values": {"filled_shells": {"K 3p": {"electrons_per_atom": 6.0, "centre_eV": -14.54, "lower_mark_eV": -14.8, "upper_mark_eV": -14.2}, "Mn 3d": {"electrons_per_atom": 5.2, "centre_eV": -3.48, "lower_mark_eV": -4.5, "upper_mark_eV": -1.8}, "Cr 3d": {"electrons_per_atom": 4.7, "centre_eV": -2.37, "lower_mark_eV": -4.5, "upper_mark_eV": -1.3}, "Se 4p": {"electrons_per_atom": 4.9, "centre_eV": -2.78, "lower_mark_eV": -4.5, "upper_mark_eV": -1.1}}, "states_at_the_fermi_level_per_eV_per_atom": 0.29, "mean_states_per_eV_per_atom_in_ranges_from_the_fermi_level": {"−1.5 to 0 eV": 0.43, "−0.3 to 0 eV": 0.28, "0 to 0.3 eV": 0.28, "0 to 1.5 eV": 0.2}, "shares_at_the_fermi_level_percent": {"Se 4p": 66, "Mn 3d": 21, "Cr 3d": 7, "the rest": 7}, "states_at_the_fermi_level_per_eV_per_atom_of_its_element": {"Mn 3d": 0.71, "Cr 3d": 0.11, "Se 4p": 0.38}}, "structure": {"cell": {"a": 6.635, "b": 11.645, "c": 7.717, "beta": 106.22}, "sites": [["K", "2a", 0, 0, 0], ["K", "4g", 0, 0.3367, 0], ["Mn", "2d", 0, 0.5, 0.5], ["Cr", "4h", 0, 0.1684, 0.5], ["Se", "4i", 0.2263, 0, 0.6748], ["Se", "8j", 0.2319, 0.3283, 0.6855]], "relaxed_in": "r²SCAN", "starting_structure": "a calculated one from the Alexandria database"}, "ground_state": {"method": "r²SCAN", "program": "our DFT code", "energy_above_hull_meV_per_atom": 37, "magnetic_order": "ferromagnetic", "kind_of_order_is_decided_in_this_method": false}, "notes_on_the_results": {"notes": ["Within 1.5 eV of the Fermi level the density of states, per eV and atom and averaged over about 0.1 eV, is highest (1.00) at −1.25 eV. Unaveraged, it is under 0.002, as in a gap or a very light band, from about +0.28 to +1.03 eV.", "The remaining notes are on the crystal's structure and ground state.", "The magnetic order is undecided, since the lowest states are too close to rank with confidence.", "The ground state's Fermi level lies about 0.2 eV below a gap of about 0.8 eV, with 1 hole between them for every 12 atoms."]}, "run_times": {"this_property": ["Our DFT code, r²SCAN single point with density of states (12 atoms, 245 k-points, 1,296-point k-mesh for the density of states, spin-polarised): 2.7 min on 16 vCPUs (Intel Xeon)."]}}